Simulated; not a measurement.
{"formula": "P2Se7", "space_group": "P-1", "property": "refractive index and optical absorption", "method": {"name": "r²SCAN+rVV10 by independent particles, moved to HSE06's gap, without excitons, local fields, phonons or spin–orbit coupling", "program": "dft", "known_error": "In our tests on 54 crystals with direct gaps over 1.2 eV, it missed the refractive index measured below the gap by 3% on average, while Abbe numbers were about a quarter too high, and absorption near the edge was often only half the measured."}, "notes": ["Local fields would lower the index and the absorption most for light polarised perpendicular to its chains.", "The onsets share the error of HSE06's gap. In our tests on 150 semiconductors to which it gave 1 to 4 eV, HSE06 missed the measured gap by 0.3 eV on average, and was up to about 1 eV too narrow in ionic ones.", "Coordinates of k are in the reciprocal axes of the conventional cell.", "The remaining notes are on the crystal's structure and ground state.", "The gap in r²SCAN+rVV10 is typically 20 to 30% too narrow, by our tests."], "values": {"refractive_index_at_long_wavelengths": 2.91, "electronic_permittivity": 8.47, "refractive_index_at_589_nm": 3.72, "refractive_index_at_589_nm_by_polarisation": {"at 24° from c": 2.97, "at 28° from a": 3.54, "at 8° from b": 4.49}, "birefringence_at_long_wavelengths": 0.701, "birefringence_at_589_nm": 1.524, "abbe_number": null, "onset_of_direct_absorption_at_1_per_μm_eV": 1.86, "onset_above_band_gap_eV": 0.14, "onset_of_direct_absorption_at_10_per_μm_eV": 2.15, "direct_absorption_at_589_nm_per_μm": 8.0, "efficiency_of_an_ideal_solar_cell_0.5_μm_thick_by_direct_absorption_percent": 23.2}, "structure": {"cell": {"a": 6.372, "b": 6.687, "c": 11.609, "alpha": 83.8, "beta": 92.15, "gamma": 85.25}, "sites": [["P", "2i", 0.0542, 0.177, 0.0683], ["P", "2i", 0.3693, 0.2041, 0.5078], ["Se", "2i", 0.1386, 0.7534, 0.7796], ["Se", "2i", 0.1605, 0.8369, 0.0933], ["Se", "2i", 0.2439, 0.2694, 0.6802], ["Se", "2i", 0.2646, 0.4512, 0.386], ["Se", "2i", 0.2746, 0.8939, 0.4672], ["Se", "2i", 0.2934, 0.3773, 0.0524], ["Se", "2i", 0.3942, 0.9811, 0.7973]], "relaxed_in": "r²SCAN+rVV10", "starting_structure": "a guess, made by putting other elements into another crystal's structure, and relaxing or resizing it with learned potentials"}, "ground_state": {"method": "r²SCAN+rVV10", "program": "dft", "energy_above_hull_meV_per_atom": 0, "magnetic_order": "none"}, "notes_on_the_results": {"notes": ["Every transition is moved up by 0.53 eV, which makes the least direct gap 1.85 eV, as in HSE06. The band gap in HSE06 is 1.72 eV, and without phonons nothing is absorbed between the two.", "The transition across r²SCAN+rVV10's least direct gap, at a point near k = (0.4, 0.03, −0.36), is weak: its Kane energy 2|p|²/m is 0.04 eV, as a mean over polarisations. The first transition at that point whose mean Kane energy is 1 eV or more lies 0.54 eV higher.", "Some polarisation reaches 1 per μm at 1.85 eV, and at 1.98 eV all of them do, a spread of 0.13 eV. The first polarisation lies at 17° from b and the last at 24° from a, 88° apart.", "Up to 9 eV, the mean ε₂, smoothed by 0.1 eV, has peaks of 7.9 at 2.5 eV, 9.7 at 3.6 eV and 7.2 at 8.2 eV.", "Light of 589 nm lies above the direct gap, so the index there is the real part of a complex one, which we haven't tested and which can change fast with the wavelength. The mean index doesn't rise from 656 nm to 486, where it is 3.58 and 3.42, so it has no Abbe number.", "Sunlight (AM1.5G) offers 21.9 mA/cm² above the band gap of 1.72 eV, of which a film 500 nm thick on a mirror, with no reflection at its front, absorbs 17.8 by direct transitions. With only the radiative loss of a perfect absorber with that gap, a film's efficiency would be 23.2%."]}, "run_times": {"this_property": ["HSE06 single point with band energies (18 atoms, 32 k-points, bands at 6 k-points): 37 s on 32 vCPUs (AMD EPYC).", "r²SCAN+rVV10 single point with independent-particle optics (18 atoms, 40 k-points, 20-point k-mesh for the optics, 210 bands, k·p interpolation between the k-points): 31 s on 16 vCPUs (AMD EPYC).", "r²SCAN+rVV10 single point with independent-particle optics (18 atoms, 40 k-points, 1 k-point for the optics, 28 empty bands): 29 s on 16 vCPUs (AMD EPYC).", "Together these used 36 vCPU-minutes."]}}